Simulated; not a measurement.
{"formula": "BaCo2GeAs", "space_group": "I4mm", "property": "magnetocrystalline anisotropy and orbital moments", "method": {"name": "r²SCAN with spin–orbit coupling, in the projected form, by second variation, summed by tetrahedra, without the spins' canting", "program": "dft", "known_error": "On 20 ferromagnetic metals in our tests, given their measured structures and orders, it had the measured easy direction for 16 and the anisotropy constant within a factor of two for 10, but another order can reverse its sign. r²SCAN has no unique form for spins that can tilt. On 60 random magnets with small cells, in the DFT code but with smearing, older PAW data and coarser k-meshes, the spin–orbit part in its multicollinear form, which we trust less, differed from the projected form's by a median of 21%, and had the other sign for 6."}, "notes": ["In the calculated order, spins are opposed in half of the Co–Co pairs at 2.83 Å and in all at 4.00 Å. The real crystal's pattern can be another.", "The anisotropy is for 0 K, and includes the dipolar energy. We haven't tested the orbital moments against measurements.", "The remaining notes are on the crystal's structure and ground state.", "r²SCAN puts the magnetic metals Cr, Fe and Co too low in energy beside many of their compounds, so one that has been made can seem unstable, most of all where that element is among its competing phases.", "r²SCAN can give a metal moments that are too large, or that the real one lacks, and can choose the wrong order."], "caution": "The crystal's structure or ground state is in some doubt; see the notes after the results.", "values": {"anisotropy_constant_MJ_per_m3": 0.72, "anisotropy_energy_meV_per_magnetic_atom": 0.22, "easy_axis": "[110]", "hard_axis": "[1 −1 0]", "direction_is_clear_of_the_k_point_error": true, "orbital_moments_μB": {"spins along [110]": {"Co": 0.069}, "spins along c": {"Co": 0.051}}}, "structure": {"cell": {"a": 3.997, "c": 12.477}, "sites": [["Ba", "2a", 0, 0, 0], ["Co", "4b", 0, 0.5, 0.2457], ["Ge", "2a", 0, 0, 0.3412], ["As", "2a", 0, 0, 0.6529]], "relaxed_in": "r²SCAN", "starting_structure": "a calculated one from the Open Quantum Materials Database"}, "ground_state": {"method": "r²SCAN", "program": "dft", "energy_above_hull_meV_per_atom": 90, "magnetic_order": "antiferromagnetic"}, "notes_on_the_results": {"notes": ["Spin–orbit coupling is added to the collinear state by second variation. In r²SCAN the spin moments within atomic spheres are Co ±1.05 μB.", "The easiest direction is [110]. Spins along c cost 0.224 meV per magnetic atom more, and along [1 −1 0], the hardest, 0.260. The barrier between the first two is K = 0.72 MJ/m³, to within about 0.01 from the k-points and how they are summed. The order has less symmetry than the crystal, and this is for the domain whose spins are reversed by the shortest step along [1 −1 1] and kept by that along [111].", "In meV per magnetic atom, the energy along c less that along [110] is made of +0.222 from spin–orbit coupling in second variation with smearing, −0.002 from removing the smearing and +0.004 from the dipolar fields between the atoms (without a sample's shape). Half the change in each element's spin–orbit energy is Ba +0.019, Co +0.187, Ge −0.001, As +0.014. That splits what two elements cause together equally between them, and would add up to the first part if second order were exact.", "Orbital moments are means over a site's atoms, projected on orthogonalised (Löwdin) atomic orbitals, in second variation, and positive where parallel to the atom's spin.", "The dipolar part is summed over the spin density of the run without spin–orbit coupling. It leaves out each atom's field on itself, taking an atom to be all the points that lie nearest to it. With touching spheres as the atoms, it would be +0.003 meV per magnetic atom, in place of +0.004.", "In its projected form, r²SCAN sees the spin density only along the direction that is being tested, so a tilt of the spins away from that direction has no exchange field. Symmetry lets the spins cant when they lie along some of these directions. The projected form leaves out the energy of that canting, which can exceed the whole anisotropy, and reverse its sign.", "The finest k-mesh has 2,048 points. The directions' energies are summed on it by tetrahedra, which have no smearing but converge more slowly with the k-mesh. The density, the spin and orbital moments and the elements' shares have a Gaussian smearing of 0.1 eV. The PAW data and the cutoff, of 561 eV, are the defaults of the DFT code.", "The remaining notes are on the crystal's structure and ground state.", "In its magnetic order, a distortion strains the crystal by up to 0.9%, which is averaged out in the structure that is given."]}, "run_times": {"this_property": ["r²SCAN single point (10 atoms, 256 k-points, spin-polarised): 46 s on 8 vCPUs (Intel Xeon).", "NumPy and SciPy, dipolar sum over the spin density: 4 s on 8 vCPUs (Intel Xeon).", "r²SCAN single point with force-theorem magnetic anisotropy, continued from the converged state, 2 runs (10 atoms, 256 k-points, spin-polarised): 2.5 min and 11 min (2,048-point k-mesh for the non-self-consistent bands) on 8 vCPUs (Intel Xeon).", "Together these used 1.9 vCPU-hours."]}}